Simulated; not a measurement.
{"formula": "C7H7Br", "space_group": "P2_1", "property": "electric field gradients and quadrupole couplings", "method": {"name": "r²SCAN+rVV10", "program": "dft", "known_error": "In our tests on 74 crystals, 83 quadrupole couplings of various elements lay typically 10% from the measured ones, and within 25% four times in five, though small ones can be far off."}, "notes": ["The gradients are for atoms at rest. Vzz is the tensor's principal value of largest size. A coupling is the size of eQVzz/h, for the isotope's tabulated quadrupole moment Q (Stone, IAEA, INDC(NDS)-0833, 2021). A site's number counts its element's sites in the structure's order.", "Our tests had no ²H. Where water or a CH₃, NH₃ or NH₄ group turns, a measured coupling is an average, and can be far smaller.", "The remaining notes are on the crystal's structure and ground state.", "In a crystal of molecules, the gap in r²SCAN+rVV10 was typically 35 to 45% narrower than by G₀W₀ in our tests."], "structure": {"cell": {"a": 4.42, "b": 7.616, "c": 9.304, "beta": 95.1}, "sites": [["C", "2a", -0.0018, 0, 0.1764], ["C", "2a", 0.0285, 0.4705, 0.6778], ["C", "2a", 0.1369, 0.0729, 0.4254], ["C", "2a", 0.1891, 0.1313, 0.1336], ["C", "2a", 0.33, 0.2029, 0.3828], ["C", "2a", 0.3571, 0.2334, 0.2365], ["C", "2a", 0.4381, 0.8727, 0.8092], ["H", "2a", 0.113, 0.0521, 0.5392], ["H", "2a", 0.1334, 0.422, 0.9041], ["H", "2a", 0.1806, 0.3694, 0.6455], ["H", "2a", 0.2086, 0.1545, 0.0198], ["H", "2a", 0.2262, 0.883, 0.7409], ["H", "2a", 0.3939, 0.8631, 0.9221], ["H", "2a", 0.4628, 0.2813, 0.463], ["Br", "2a", 0.37, 0.6095, 0.2083]], "relaxed_in": "r²SCAN+rVV10", "starting_structure": "a measured one from the Crystallography Open Database"}, "values": {"sites": {"C1": {"Vzz_1e21_V_per_m2": 3.02, "asymmetry": 0.15}, "C2": {"Vzz_1e21_V_per_m2": 3.18, "asymmetry": 0.06}, "C3": {"Vzz_1e21_V_per_m2": 3.03, "asymmetry": 0.12}, "C4": {"Vzz_1e21_V_per_m2": 2.92, "asymmetry": 0.15}, "C5": {"Vzz_1e21_V_per_m2": 2.91, "asymmetry": 0.16}, "C6": {"Vzz_1e21_V_per_m2": 2.41, "asymmetry": 0.6}, "C7": {"Vzz_1e21_V_per_m2": 4.79, "asymmetry": 0.17}, "H1": {"Vzz_1e21_V_per_m2": 2.88, "asymmetry": 0.05, "isotope": "2H", "quadrupole_coupling_size_MHz": 0.199, "highest_NQR_line_MHz": 0.152}, "H2": {"Vzz_1e21_V_per_m2": 2.92, "asymmetry": 0.05, "isotope": "2H", "quadrupole_coupling_size_MHz": 0.202, "highest_NQR_line_MHz": 0.154}, "H3": {"Vzz_1e21_V_per_m2": 2.9, "asymmetry": 0.05, "isotope": "2H", "quadrupole_coupling_size_MHz": 0.2, "highest_NQR_line_MHz": 0.153}, "H4": {"Vzz_1e21_V_per_m2": 2.84, "asymmetry": 0.07, "isotope": "2H", "quadrupole_coupling_size_MHz": 0.196, "highest_NQR_line_MHz": 0.15}, "H5": {"Vzz_1e21_V_per_m2": 2.78, "asymmetry": 0.03, "isotope": "2H", "quadrupole_coupling_size_MHz": 0.192, "highest_NQR_line_MHz": 0.145}, "H6": {"Vzz_1e21_V_per_m2": 2.76, "asymmetry": 0.02, "isotope": "2H", "quadrupole_coupling_size_MHz": 0.191, "highest_NQR_line_MHz": 0.144}, "H7": {"Vzz_1e21_V_per_m2": 2.83, "asymmetry": 0.07, "isotope": "2H", "quadrupole_coupling_size_MHz": 0.196, "highest_NQR_line_MHz": 0.15}, "Br": {"Vzz_1e21_V_per_m2": 69.8, "asymmetry": 0.02, "Vzz_axis": "towards a neighbouring C", "isotope": "79Br", "quadrupole_coupling_size_MHz": 521, "highest_NQR_line_MHz": 260}}}, "ground_state": {"method": "r²SCAN+rVV10", "program": "dft", "energy_above_hull_meV_per_atom": 122, "magnetic_order": "none"}, "notes_on_the_results": {"notes": ["Among the atoms of Br, Vzz lies along 2 different directions.", "By Löwdin's projections, Br's p orbital along the axis of Vzz holds 1.24 electrons, and the two across it 1.96 each on average. These counts move charge from anions to cations, so they compare only between sites with like neighbours, and to about 0.03 electron. In our tests such counts followed large changes of a gradient, but not always those of about 10%.", "The remaining notes are on the crystal's structure and ground state.", "Its volume ends 7% smaller than in the measured structure from which it began. The calculation leaves out thermal and zero-point expansion."]}, "run_times": {"this_property": ["r²SCAN+rVV10 single point with electric field gradients (30 atoms, 126 k-points): 12 s on 16 vCPUs (AMD EPYC).", "r²SCAN+rVV10 single point (30 atoms, 126 k-points): 16 s on 16 vCPUs (AMD EPYC).", "Together these used 7.5 vCPU-minutes."]}}